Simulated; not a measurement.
{"formula": "Ca4Mg3Al", "space_group": "P4/mmm", "property": "orbital make-up of the electronic states", "method": {"name": "r²SCAN, with Löwdin's projections of the states", "program": "our DFT code", "known_error": "In our tests on 61 crystals, our DFT code and VASP agreed within 0.05 eV on a centre and 1 point on a share nine times in ten, but another choice of orbitals often changes a share by 10 to 60% of itself, and typically moves a centre by 0.1 eV, or by 0.3 for an early metal's d and 0.7 for a metal's p."}, "notes": ["Our DFT code projects the states on free atoms' orbitals, made orthogonal by Löwdin's method, and our own script averages over energy, so counts and shares are approximate.", "A shell's centre is the mean energy of the middle 80% of its filled states, over all its element's atoms, and its marks are the means around their 10% and 90% points. Its count includes its share of the bonds, so a formally empty shell has one too.", "Energies are from the Fermi level, and states are counted down to −17 eV. A shell may have gaps between its marks, so its centre is a mean and needn't be a level. Weight in a distant band can pull a mark far out, and the centre too.", "Densities of states are of both spins, and are converged to about 5%, except beside narrow peaks and in dips. Those at the Fermi level are averaged over about 0.1 eV, so beside a steep edge they take in its tail.", "The rest of the states lies in shells that aren't named, such as most elements' outer s, or in no orbital, as between the atoms. Most metals' empty p shells aren't projected on, so their neighbours' counts and shares take in part of that weight.", "The empty d shell of Ca is projected on for the shares, and not for the counts.", "The d shell of Ca is wide enough to take in part of the neighbours' states, so its weight at the Fermi level can be too high."], "structure": {"cell": {"a": 3.879, "c": 15.807}, "sites": [["Ca", "2g", 0, 0, 0.129], ["Ca", "2g", 0, 0, 0.3882], ["Mg", "1c", 0.5, 0.5, 0], ["Mg", "2h", 0.5, 0.5, 0.2587], ["Al", "1d", 0.5, 0.5, 0.5]], "relaxed_in": "r²SCAN", "starting_structure": "a calculated one from the Alexandria database"}, "values": {"filled_shells": {"Al 3p": {"electrons_per_atom": 3.1, "centre_eV": -1.33, "lower_mark_eV": -3.3, "upper_mark_eV": -0.3}}, "states_at_the_fermi_level_per_eV_per_atom": 0.65, "mean_states_per_eV_per_atom_in_ranges_from_the_fermi_level": {"−1.5 to 0 eV": 0.61, "−0.3 to 0 eV": 0.69, "0 to 0.3 eV": 0.67, "0 to 1.5 eV": 0.58}, "shares_at_the_fermi_level_percent": {"Ca 3d": 50, "Al 3p": 11, "the rest": 39}, "states_at_the_fermi_level_per_eV_per_atom_of_its_element": {"Ca 3d": 0.65, "Al 3p": 0.57}}, "ground_state": {"method": "r²SCAN", "program": "our DFT code", "energy_above_hull_meV_per_atom": 43, "magnetic_order": "none"}, "notes_on_the_results": {"notes": ["Within 1.5 eV of the Fermi level the density of states, per eV and atom and averaged over about 0.1 eV, is highest (0.80) at −0.45 eV. Within 1.5 eV of the Fermi level it is lowest (0.45) at −1.15 eV."]}, "run_times": {"this_property": ["Our DFT code, r²SCAN single point with density of states, 2 runs (8 atoms, 243 k-points, 1,445-point k-mesh for the density of states): 12 s each on 16 vCPUs (AMD EPYC).", "Of these, the runs added for the analysis of the shells (methods run: r²SCAN) used 3.2 vCPU-minutes.", "Of these, the runs added for the analysis of the Fermi level (methods run: r²SCAN) used 3.2 vCPU-minutes.", "A calculation may also rest on runs that weren't added for it."]}}